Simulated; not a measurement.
{"formula": "Cu(IO3)2", "space_group": "P2_1", "property": "surface energy and band edges", "of": {"face": "(0 0 1)", "termination": "I, with O at 0.12 Å and O at 0.49 Å beneath it as cut"}, "method": {"name": "r²SCAN on a slab, with HSE06 for the band edges that are marked so", "program": "dft", "known_error": "Magnets with a gap are untested, and on ten faces of other crystals ionisation energies were on average 0.8 eV too low in r²SCAN and 0.4 eV off in HSE06, and up to 1.7 and 1.1 too low."}, "notes": ["The slab was started in the crystal's magnetic order, and no other was tried at the face.", "The moments are sizes, for each element's outermost atoms, however deep those lie. Each is within a sphere whose radius is about 0.4 of its atom's shortest bond, so a change in that bond at the face changes the value by that alone.", "The cut breaks 7.0 I–O (1.84 Å) bonds per nm², for the two new faces together.", "The slab's atoms weren't shaken in DFT, so any distortion that orders the orbitals at the face may have been missed. In our tests with a U on six faces whose ions have a choice of orbitals, shaking lowered two surface energies, by 12 and 23%.", "The slab is bare and stoichiometric. A learned potential (PET-OMat) chose its cut and starting positions, from which r²SCAN relaxed it, with its middle held. A reconstruction may have been missed.", "The values leave out spin–orbit coupling.", "The remaining notes are on the crystal's structure and ground state.", "r²SCAN can choose the wrong magnetic order, or give one to a crystal that really has none."], "caution": "Some of these results are doubtful; see the notes after them.", "structure": {"cell": {"a": 5.598, "b": 5.124, "c": 9.278, "beta": 96.77}, "sites": [["Cu", "2a", 0.2193, 0, 0.2457], ["I", "2a", 0.2573, 0.0842, 0.9018], ["I", "2a", 0.2663, 0.5948, 0.5676], ["O", "2a", 0.0212, 0.7888, 0.6203], ["O", "2a", 0.0893, 0.3176, 0.7761], ["O", "2a", 0.1407, 0.1984, 0.067], ["O", "2a", 0.3477, 0.8019, 0.4189], ["O", "2a", 0.4574, 0.7519, 0.0869], ["O", "2a", 0.4991, 0.725, 0.7052]], "relaxed_in": "r²SCAN", "starting_structure": "a calculated one from the Materials Project", "slab": {"atoms": 72, "thickness_A": 36.9, "surface_cell": {"a": 5.12, "b": 5.6, "gamma": 90.0}}}, "values": {"surface_energy_J_per_m2": 0.58, "ionisation_energy_eV": 5.91, "electron_affinity_eV": 4.45, "ionisation_energy_hse06_eV": 7.1, "electron_affinity_hse06_eV": 3.36, "gap_at_face_eV": 1.46, "tensile_surface_stress_averaged_over_directions_N_per_m": 1.0, "outer_atoms_move_out_from_slab_middle_A": {"I": 0.57}, "moment_within_spheres_of_topmost_atoms_μB": {"Cu": 0.66}, "their_moment_within_spheres_in_the_crystal_μB": {"Cu": 0.69}}, "ground_state": {"method": "r²SCAN", "program": "dft", "energy_above_hull_meV_per_atom": 0, "magnetic_order": "antiferromagnetic"}, "notes_on_the_results": {"notes": ["Relaxing forms new I–O bonds of 1.84 Å in place of severed ones.", "It moves O atoms by up to 1.9 Å, so the values are of a face that has rearranged, and may no longer end as it was cut.", "The remaining notes are on the crystal's structure and ground state.", "Without a U, the gap in r²SCAN of a compound with moments on an open d shell can be several times too narrow."]}, "run_times": {"this_property": ["The learned potential PET-OMat, first guess at the structure, which DFT may not use (36 atoms): 17 s on 4 vCPUs (AMD EPYC).", "The learned potential PET-OMat, screening and relaxations of candidate slabs, 4 runs: from 2.8 min (at most 96 atoms, 1 face) to 15 min (at most 200 atoms, 9 faces) on 16 vCPUs, summing to 27 min.", "r²SCAN relaxation in a fixed cell, 6 runs (spin-polarised, cell with vacuum): from 69 s (36 atoms, 12 k-points, 7 steps) to 7.7 min (108 atoms, 4 k-points, 8 steps) on 16 vCPUs, summing to 20 min.", "r²SCAN single point, 12 runs (spin-polarised): from 15 s (36 atoms, 20 k-points) to 3.0 min (72 atoms, 16 k-points, cell with vacuum) on 16 vCPUs, summing to 16 min.", "r²SCAN single point with band energies, 4 runs (spin-polarised): from 15 s (36 atoms, 18 k-points, bands at 1 k-point) to 8.2 min (144 atoms, 4 k-points, bands at 13 k-points, cell with vacuum) on 16 vCPUs (AMD EPYC), summing to 18 min.", "HSE06 single point, 4 runs (spin-polarised): from 78 s (36 atoms, 18 k-points) to 9.3 min (108 atoms, 3 k-points, cell with vacuum) on 16 vCPUs (AMD EPYC), summing to 17 min.", "Together these used 26 vCPU-hours.", "These runs were for 3 cuts of its faces together."]}}